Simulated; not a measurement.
{"formula": "LuCuIn", "space_group": "P-62m", "property": "phonon-limited electrical resistivity", "method": {"name": "Harmonic phonons and their coupling to the electrons by linear response in r²SCAN, without spin–orbit coupling, and then the Boltzmann equation, whose result our own script scales to the converged plasma energy", "program": "dft", "known_error": "In our tests it gave 0.35 to 1.6 times the measured resistivities of 37 compounds, and typically 0.85 times."}, "notes": ["The mesh of phonons stands for a supercell 11 Å wide. The electrons' smearing of 0.4 eV, with which the phonons were calculated, can hide a weak charge-density wave. For the sums over the Fermi surface, the phonons and their coupling were interpolated onto a much denser mesh.", "The resistivity that is given without an axis is the inverse of the conductivity's mean over directions, the mean free path is a mean too, and the plasma energy a root mean square.", "In our tests on 20 superconductors, λ in r²SCAN was typically 1.5 times the value inferred from experiment."], "caution": "Some of these results are doubtful; see the notes after them.", "values": {"resistivity_300K_microohm_cm": 21, "resistivity_by_axis_300K_microohm_cm": {"a": 38, "c": 12}, "resistivity_rise_300K_percent_per_K": 0.35, "resistivity_77K_microohm_cm": 4.3, "resistivity_of_8nm_wire_along_best_of_three_axes_300K_microohm_cm": 15, "current_weighted_mean_free_path_300K_nm": 10, "drude_lifetime_300K_fs": 13, "electronic_thermal_conductivity_by_wiedemann_franz_300K_W_per_m_K": 34, "plasma_energy_eV": 4.1, "plasma_energy_by_axis_eV": {"a": 2.7, "c": 6.1}, "root_mean_square_fermi_speed_1e6_m_per_s": 0.65, "states_of_both_spins_at_fermi_level_per_eV_per_atom": 0.31, "electron_phonon_coupling_lambda": 0.25, "transport_electron_phonon_coupling": 0.32, "phonon_energy_below_which_half_of_the_transport_coupling_lies_meV": 11, "phonon_energy_below_which_half_of_the_resistivity_at_77K_lies_meV": 9.7}, "structure": {"cell": {"a": 7.372, "c": 3.789}, "sites": [["Lu", "3f", 0.4086, 0, 0], ["Cu", "1a", 0, 0, 0], ["Cu", "2d", "1/3", "2/3", 0.5], ["In", "3g", 0.7415, 0, 0.5]], "relaxed_in": "r²SCAN", "starting_structure": "a calculated one from the Open Quantum Materials Database"}, "ground_state": {"method": "r²SCAN", "program": "dft", "energy_above_hull_meV_per_atom": 0, "magnetic_order": "none"}, "notes_on_the_results": {"notes": ["In μΩ cm, the resistivity is 1207 times the transport coupling, λ_tr, over the square of the plasma energy in eV, times 0.98 for how fully 300 K excites the phonons, and times 0.99 for the rest: the current favours the states that scatter least, and the bands change within kT of the Fermi level. The rise with temperature and the value at 77 K are by Ziman's formula, which at 77 K lay 10 to 80% above the full Boltzmann equation in our tests.", "The wire is a square one along c, the best of three directions at right angles, whose walls scatter every electron diffusely. Wires in other directions may differ: in our two tests on cubic metals, they gave up to 7% more in NiAl, and about twice as much in ReO₃.", "The mean free path isn't scaled to the converged plasma energy, and its convergence with the mesh for the Fermi surface wasn't checked. With an eighth of the points on the mesh for the Fermi surface, the resistivity comes out 2% lower, and changes by up to 3% along single directions, and the wire's differs by 2%. The full mesh's density of states is within 3% of the converged one. The phonons' own mesh wasn't refined. At q = (0, 0, 0.5) and q = (0.5, 0, 0.5) in the reciprocal axes of the cell that is given, where a distortion would double the primitive cell, the phonons are merely interpolated, so an instability there could be missed."]}, "run_times": {"this_property": ["r²SCAN single point, 2 runs (9 atoms): 15 s (54 k-points) and 64 s (637 k-points) on 4 vCPUs (Intel Xeon).", "r²SCAN relaxation (9 atoms, 250 k-points, 7 steps): 69 s on 4 vCPUs (Intel Xeon).", "r²SCAN relaxation (9 atoms, 637 k-points, 5 steps): 23 s on 16 vCPUs (Intel Xeon).", "r²SCAN DFPT electron–phonon coupling with its ground state, Boltzmann resistivity and Eliashberg equations (9 atoms, 324 k-points, 12-point q-mesh, 6,144-point fine k- and q-mesh): 27 min on 60 vCPUs (Intel Xeon).", "Together these used 27 vCPU-hours."]}}